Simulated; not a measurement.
{"material": "amorphous Ge₂₂Sb₁₃S₄₄Se₂₁", "nominal_atomic_percent": {"Ge": 22.0, "S": 44.0, "Sb": 13.0, "Se": 21.0}, "how_its_cells_were_made": "A learned potential (a NEP) cooled 6 melts of about 99 atoms (starting temperature 1200 K) at 0.7 K/ps, under 0.3 GPa, and another, PET-MAD, annealed them. VASP, in r²SCAN+rVV10 without spin, then relaxed each glass's atoms and volume at 0 K. The melts were cooled under a load, which was chosen to bring six trial glasses near their measured densities. So fast a quench leaves more disorder than a real glass has, and the composition may really crystallise or unmix.", "cell": "Number 2 of 6. One cell's values scatter about the glass's.", "atoms_in_the_cell": {"Ge": 22, "S": 44, "Sb": 14, "Se": 21}, "structure": {"method": "A learned potential's quench, last relaxed in r²SCAN+rVV10 by our DFT code.", "cubic_cell_side_angstrom": 14.261, "positions_angstrom": {"Ge": [[0.72, 3.0, 0.62], [9.73, 0.76, 13.77], [0.72, 7.79, 10.83], [7.74, 6.44, 11.43], [11.63, 3.37, 1.25], [0.54, 13.92, 1.58], [8.46, 10.17, 7.67], [12.1, 2.7, 7.18], [7.13, 13.02, 6.02], [0.22, 11.06, 9.6], [5.64, 10.51, 14.05], [3.42, 2.43, 12.18], [0.35, 11.46, 6.13], [11.4, 3.05, 4.2], [3.72, 3.4, 6.38], [12.45, 13.65, 8.06], [3.18, 6.36, 4.26], [10.76, 7.92, 12.28], [6.13, 8.24, 2.73], [6.83, 11.64, 2.86], [8.81, 7.36, 5.24], [3.11, 10.2, 11.37]], "S": [[4.55, 1.8, 1.62], [10.6, 8.53, 4.62], [6.9, 11.62, 12.64], [10.85, 7.35, 0.2], [13.7, 8.96, 9.39], [5.22, 12.28, 6.95], [3.55, 7.59, 6.09], [11.53, 6.05, 11.36], [5.56, 3.9, 7.48], [1.61, 11.59, 7.96], [11.63, 9.94, 11.97], [14.03, 9.37, 5.48], [12.14, 1.65, 2.6], [0.96, 6.36, 4.2], [1.89, 4.38, 7.32], [3.65, 9.66, 13.46], [5.61, 6.91, 11.47], [3.49, 0.32, 12.75], [13.69, 1.22, 7.76], [3.89, 4.22, 4.28], [5.23, 12.09, 1.31], [7.53, 8.23, 6.77], [11.52, 3.53, 9.15], [2.51, 2.5, 10.14], [10.71, 9.75, 8.14], [4.3, 11.6, 10.2], [8.63, 0.7, 11.82], [1.21, 11.37, 11.56], [6.74, 13.6, 3.88], [10.37, 4.43, 2.79], [1.06, 2.95, 2.81], [2.81, 8.31, 10.23], [12.59, 12.4, 6.2], [13.36, 12.33, 2.36], [14.25, 1.02, 14.15], [8.81, 8.4, 11.32], [12.92, 12.58, 9.96], [10.48, 1.84, 5.85], [7.42, 12.71, 9.52], [7.12, 2.86, 4.02], [8.8, 11.62, 5.87], [7.82, 6.85, 3.22], [2.04, 12.45, 0.83], [0.28, 7.9, 13.0]], "Sb": [[11.89, 8.27, 6.68], [6.55, 10.6, 10.41], [13.4, 10.03, 13.62], [5.0, 0.25, 8.03], [6.62, 4.87, 5.3], [2.82, 4.87, 9.59], [1.11, 10.9, 2.48], [6.53, 3.24, 1.65], [1.16, 7.15, 6.51], [5.53, 5.43, 13.61], [5.64, 0.64, 14.09], [9.57, 13.01, 10.67], [10.21, 13.09, 2.32], [10.55, 5.8, 9.04]], "Se": [[1.51, 0.85, 3.39], [6.86, 8.61, 0.51], [2.05, 12.11, 4.62], [3.4, 1.11, 6.11], [13.42, 4.77, 0.56], [10.22, 14.23, 8.42], [11.15, 13.17, 14.13], [13.05, 4.14, 5.55], [8.47, 0.66, 1.51], [5.7, 10.01, 4.19], [8.13, 5.4, 13.53], [10.78, 2.84, 13.4], [0.37, 5.55, 10.19], [9.24, 5.14, 5.97], [7.27, 0.92, 7.01], [8.17, 5.02, 9.61], [2.39, 4.07, 13.55], [11.93, 8.98, 1.22], [4.04, 7.16, 2.24], [8.86, 10.9, 1.93], [5.69, 3.16, 12.22]]}}, "density": {"method": "The volume that VASP's r²SCAN+rVV10 gave after the learned potential's quench.", "known_error": "It was about 4% under the measured density in 32 chalcogenide glasses and films.", "g_per_cm3": 3.65}, "thermal_conductivity": {"method": "Calculated by the harmonic theory of Allen and Feldman, in r²SCAN+rVV10 without spin, by our plane-wave PAW DFT code. That relaxed the cell's atoms again at its volume, to 0.003 eV/Å, and found its force constants by perturbation theory, at 300 eV and Γ. They were interpolated to 4×4×4 wavevectors, with the long-ranged forces of the Born charges. A mode's diffusivity sums its couplings to the others by the heat flux, and we gave that sum's delta function a Gaussian's standard deviation of 0.5 meV, which is four spacings of the lower half of the modes. The modes have Bose–Einstein statistics, and the structure is frozen at every temperature. Anharmonicity, the long free paths of sound waves, any electrons' heat and a film's interfaces are left out.", "known_error": "It usually reads low, and it failed its check on changes. For about 35 chalcogenide glasses and films at room temperature, it gave a median of about 0.75 of the measured value, and 0.6 to 1.15 for eight in ten. Most bulk selenides read about 0.7, as did Ge₂Sb₂Te₅, the best-measured film, while one laboratory's films and two Te-rich glasses mostly read high. It followed the changes among bulk Ge–Ga–Se glasses, but among like tellurides it did worse than assuming none. Other temperatures are unchecked, and many such glasses soften or crystallise below 600 K.", "cautions": ["Some of these results are doubtful; see the notes after them."], "at_300_k_w_per_m_k": 0.167, "along_x_y_and_z_at_300_k_w_per_m_k": [0.177, 0.161, 0.163], "by_temperature_w_per_m_k": {"100 K": 0.143, "150 K": 0.155, "200 K": 0.161, "250 K": 0.165, "300 K": 0.167, "400 K": 0.169, "500 K": 0.17, "600 K": 0.171}, "notes_on_the_results": {"cautions": ["In this cell, some interpolated modes away from Γ are imaginary, and are left out."]}}, "dielectric_response": {"method": "Perturbation theory in r²SCAN+rVV10 by our DFT code, on one shifted k-point, with the ions' part from the harmonic modes at Γ. One soft mode can dominate that part in a cell.", "known_error": "These weren't checked against measurements, and defect levels in a quenched cell's gap can inflate them. In 99 chalcogenide cells the electronic constant was a median 6% above that of a method in VASP, and the static one 9%.", "electronic_dielectric_constant": 6.28, "static_dielectric_constant": 11.5, "mean_born_charges_e": {"Ge": 2.58, "S": -1.52, "Sb": 2.46, "Se": -1.16}}, "run_times": ["r²SCAN+rVV10 relaxation, perturbation theory with a field and Allen–Feldman sums in our DFT code (101 atoms): 831 s on 16 vCPUs (AMD EPYC)."]}